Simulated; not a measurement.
{"formula": "ScNiRu", "space_group": "Imma", "property": "surface energy and work function", "of": {"face": "(0 1 1)", "termination": "half a plane of Ru, with Sc at 0.51 Å beneath it as cut"}, "method": {"name": "r²SCAN on a slab", "program": "dft", "known_error": "In our r²SCAN tests, work functions were 0.2 eV too low on average and up to 0.7 (37 faces of 16 crystals), and five elements' mean surface energies within 21% of measurement; compounds' are untested."}, "notes": ["The slab has no spin, so any moment that Ni would take up at the face is left out.", "The surface stress is rough: in our test on one face of a metal, it went from 0.8 to 1.9 N/m with the mesh and the thickness.", "The cut leaves half of one plane on each side, and a face that ends in a whole plane can have very different values.", "The cut breaks 23.1 Sc–Ru (2.90 to 3.00 Å), 18.5 Sc–Ni (2.91 Å), 13.9 Sc–Sc (3.04 to 3.10 Å), 9.2 Ni–Ru (2.53 Å) and 4.6 Ru–Ru (2.48 Å) bonds per nm², for the two new faces together.", "The slab is bare and stoichiometric. A learned potential (PET-OMat) chose its cut and starting positions, from which r²SCAN relaxed it. A reconstruction may have been missed, and no other thickness was tried."], "structure": {"cell": {"a": 4.893, "b": 4.953, "c": 7.326}, "sites": [["Sc", "4e", 0, 0.25, 0.6268], ["Ni", "4c", 0.25, 0.25, 0.25], ["Ru", "4a", 0, 0, 0]], "relaxed_in": "r²SCAN", "starting_structure": "a calculated one, made by putting other elements into a structure from the Materials Project or the Crystallography Open Database and relaxing it with the learned potential PET-OMat", "slab": {"atoms": 48, "thickness_A": 16.4, "surface_cell": {"a": 4.89, "b": 8.84, "gamma": 90.0}}}, "values": {"surface_energy_J_per_m2": 2.44, "work_function_eV": 3.26, "tensile_surface_stress_averaged_over_directions_N_per_m": 3.1, "outer_atoms_move_out_from_slab_middle_A": {"Ru": -0.07}}, "ground_state": {"method": "r²SCAN", "program": "dft", "energy_above_hull_meV_per_atom": 0, "magnetic_order": "none"}, "notes_on_the_results": {"notes": ["Another cut of this face gives 2.31 J/m², as the mean of its two sides.", "Another cut of this face gives 2.33 J/m², as the mean of its two sides."]}, "run_times": {"this_property": ["The learned potential PET-OMat, first guess at the structure, which DFT may not use (6 atoms): 6 s on 4 vCPUs (Intel Xeon).", "The learned potential PET-OMat, screening and relaxations of candidate slabs, 3 runs (at most 112 atoms): from 48 s (1 face) to 2.8 min (12 faces) on 16 vCPUs (AMD EPYC), summing to 4.5 min.", "r²SCAN relaxation in a fixed cell (24 atoms, 64 k-points, cell with vacuum, 5 steps): 3.7 min on 4 vCPUs (Intel Xeon 6975P-C).", "r²SCAN relaxation in a fixed cell, 2 runs (48 atoms, cell with vacuum, 5 steps): 6 s (32 k-points) and 7 s (40 k-points) on one H100 GPU.", "r²SCAN relaxation in a fixed cell, 4 runs (cell with vacuum): from 34 s (24 atoms, 64 k-points, 4 steps) to 2.4 min (48 atoms, 40 k-points, 5 steps) on 16 vCPUs (AMD EPYC), summing to 5.1 min.", "r²SCAN single point, 5 runs: from 82 s (6 atoms, 1,936 k-points) to 6.2 min (48 atoms, 72 k-points, cell with vacuum) on 4 vCPUs, summing to 18 min.", "r²SCAN single point, 8 runs: from 19 s (6 atoms, 2,376 k-points) to 2.5 min (48 atoms, 84 k-points, cell with vacuum) on 16 vCPUs (AMD EPYC), summing to 9.4 min.", "Together these used 6.5 vCPU-hours and 13 s of an H100.", "These runs were for 7 cuts of its faces together."]}}